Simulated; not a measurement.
{"formula": "MnHfSnO6", "space_group": "P4_2nm", "property": "Bader charges", "method": {"name": "r²SCAN+U (U = 1.7 eV on Mn), with Bader's analysis of the density", "program": "our DFT code", "known_error": "In our tests on over 100 crystals, our DFT code's and VASP's mean charges of an element differed by 0.01 e in the median, and by about 0.3 e at most, in perchlorates, where our DFT code's match a calculation with all the electrons."}, "notes": ["A Bader charge is not an oxidation state: in a salt it's usually smaller, and in an alloy it also counts how the atoms share the space.", "Our own script averages the atoms' charges, and gives any maximum of the density on a bond between two like atoms of a non-metal or metalloid to those atoms.", "The values leave out spin–orbit coupling.", "The remaining notes are on the crystal's structure and ground state.", "In our tests on oxides, the gap in r²SCAN with a U missed measured ones by 0.5 eV on average, and was about as often too wide as too narrow.", "r²SCAN+U can choose the wrong magnetic order, or give one to a crystal that really has none."], "values": {"mean_charges_e": {"Mn": 2.08, "Hf": 2.75, "Sn": 2.6, "O": -1.24}, "mean_basin_volumes_Å3": {"Mn": 6.8, "Hf": 9.9, "Sn": 9.9, "O": 12.5}}, "structure": {"cell": {"a": 4.677, "c": 9.297}, "sites": [["Mn", "2a", 0, 0, 0], ["Hf", "2a", 0, 0, 0.3328], ["Sn", "2a", 0, 0, 0.6656], ["O", "4c", 0.1894, 0.1894, 0.1562], ["O", "4c", 0.1868, 0.1868, 0.8428], ["O", "4c", 0.2096, 0.2096, 0.4996]], "relaxed_in": "r²SCAN+U (U = 1.7 eV on Mn)", "starting_structure": "a calculated one from the Alexandria database"}, "ground_state": {"method": "r²SCAN+U", "program": "our DFT code", "energy_above_hull_meV_per_atom": 72, "magnetic_order": "antiferromagnetic"}, "run_times": {"this_property": ["Our DFT code, r²SCAN+U single point with Bader charges (36 atoms, 100 k-points, spin-polarised): 39 s on 16 vCPUs (AMD EPYC)."]}}